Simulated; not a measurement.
{"formula": "Mg4CuIn3", "space_group": "P4/mmm", "property": "relaxed structure and formation energy", "method": {"name": "r²SCAN", "program": "dft", "known_error": "On alloys and other crystals with few anions or none in our tests, it missed measured formation enthalpies by 0.05 eV per atom and volumes by 1.5% on average. Its competing phases and elements may have used one too. Put on one zero, their energies agreed within 0.13 meV per atom in nine of ten, but about one magnetic run in fifty ended in another state."}, "notes": ["A learned potential took the relaxation's first steps, and DFT finished it. No distortion of lower symmetry was looked for, except any that an order of spins or orbitals brings, so the crystal may be unstable against one.", "The hull is built from a list of measured and predicted phases of these elements, in the same method. Most of those were relaxed by a learned potential and then loosely by DFT, which in a few left the potential's cell as it was.", "In our tests the cohesive energies of 22 transition metals missed by 0.4 eV per atom on average, and a compound carries its elements' errors in proportion.", "The states at the Fermi level are averaged over about 0.1 eV.", "A label such as Mg1 counts that element's sites, in the structure's order.", "The formation energy is relative to hcp Mg, fcc Cu and tetragonal In.", "Our list of phases has no other structure of this formula, so none was compared."], "structure": {"cell": {"a": 3.204, "c": 16.202}, "sites": [["Mg", "2g", 0, 0, 0.0934], ["Mg", "2g", 0, 0, 0.3645], ["Cu", "1c", 0.5, 0.5, 0], ["In", "1d", 0.5, 0.5, 0.5], ["In", "2h", 0.5, 0.5, 0.2294]], "relaxed_in": "r²SCAN", "before_relaxation": {"source": "a calculated one from the Alexandria database", "space_group": "P4/mmm", "cell": {"a": 3.217, "c": 16.626}, "sites": [["Mg", "2g", 0, 0, 0.0941], ["Mg", "2g", 0, 0, 0.3639], ["Cu", "1c", 0.5, 0.5, 0], ["In", "1d", 0.5, 0.5, 0.5], ["In", "2h", 0.5, 0.5, 0.2292]]}}, "values": {"formation_energy_eV_per_atom": -0.107, "energy_above_hull_meV_per_atom": 27, "cohesive_energy_eV_per_atom": 2.35, "band_gap_eV": 0.0, "states_at_fermi_level_per_eV_per_atom": 0.35, "unenhanced_sommerfeld_coefficient_mJ_per_K2_per_mol_of_atoms": 0.84, "density_g_per_cm3": 5.04, "volume_Å3_per_atom": 20.79, "magnetic_order": "none", "dimensions_of_bonding": 3, "is_polar": false, "nearest_neighbours_Å": {"Mg–Cu": 2.72, "Mg–In": 3.15}, "neighbours": {"Mg1": "4 Cu at 2.72 Å, 5 Mg (1 at 3.03 and 4 at 3.20 Å) and 4 In at 3.16 Å", "Mg2": "8 In at 3.15 Å and 4 Mg at 3.20 Å [cuboctahedron]", "Cu": "8 Mg at 2.72 Å [cube]", "In1": "8 Mg at 3.15 Å and 4 In at 3.20 Å [cuboctahedron]", "In2": "8 Mg (4 at 3.15 and 4 at 3.16 Å) and 4 In at 3.20 Å [cuboctahedron]"}, "shortest_distances_of_other_pairs_Å": {"Cu–Cu": 3.2, "Cu–In": 3.72}, "lowest_mixture_of_other_formulas": [{"formula": "MgIn", "space_group": "P4/mmm", "share_of_atoms": 0.5, "formation_energy_eV_per_atom": -0.136, "structure_is_from": "the Materials Project"}, {"formula": "Mg2In", "space_group": "P-62m", "share_of_atoms": 0.25, "formation_energy_eV_per_atom": -0.13, "structure_is_from": "the Materials Project"}, {"formula": "Mg2Cu3In", "space_group": "P6_3/mmc", "share_of_atoms": 0.25, "formation_energy_eV_per_atom": -0.133, "structure_is_by_analogy": true}], "energy_above_that_mixture_meV_per_atom": 27}, "notes_on_the_results": {"notes": ["The relaxed crystal is itself among the listed phases, one from Alexandria.", "No lower state came from starting with parallel or opposed spins."]}, "run_times": {"relaxation_and_ground_state": ["The learned potential PET-MAD, first guess at the structure, which DFT may not use (8 atoms): 13 s on 4 vCPUs (AMD EPYC).", "r²SCAN single point, 9 runs: from 6 s (8 atoms, 256 k-points, light settings) to 16 s (16 atoms, 128 k-points, spin-polarised, light settings) on 4 vCPUs, summing to 1.9 min.", "r²SCAN single point (16 atoms, 128 k-points, spin-polarised, light settings): 13 s on 16 vCPUs (AMD EPYC).", "r²SCAN relaxation (8 atoms, 256 k-points, 5 steps): 7 s on 4 vCPUs (AMD EPYC 9R45).", "r²SCAN single point with band energies (8 atoms, 288 k-points, bands at 145 k-points): 21 s on 4 vCPUs (Intel Xeon Platinum 8259CL).", "Together these used 14 vCPU-minutes."]}}